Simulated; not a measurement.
{"formula": "MgS", "space_group": "R3m", "property": "band gap under pressure", "method": {"name": "r²SCAN, from cells of slightly less and more volume with the shape and atoms relaxed, at 0 K", "program": "dft", "known_error": "In our tests of r²SCAN on nine mostly stiff crystals without moments, the gap's dE/d ln V was on average 1.0 eV from the measured one and its dE/dP 7 meV per GPa, though a soft crystal's error per GPa can be many times that."}, "notes": ["The remaining notes are on the crystal's structure and ground state.", "The gap in r²SCAN is typically 20 to 30% too narrow, by our tests."], "values": {"gap_slope_with_pressure_meV_per_GPa": 87.4, "gap_slope_with_log_volume_eV": -5.23, "least_direct_gap_slope_with_log_volume_eV": -5.23, "hydrostatic_bulk_modulus_GPa": 59.9}, "measured": ["Measured on MgS (Fm-3m): bulk modulus 78.9 GPa (powder, high-pressure equation of state).", "Measured on MgS (Fm-3m): bulk modulus 78.9 GPa."], "structure": {"cell": {"a": 4.015, "c": 39.012}, "sites": [["Mg", "3a", 0, 0, 0], ["Mg", "3a", 0, 0, 0.1662], ["Mg", "3a", 0, 0, 0.4164], ["Mg", "3a", 0, 0, 0.5831], ["S", "3a", 0, 0, 0.1033], ["S", "3a", 0, 0, 0.3536], ["S", "3a", 0, 0, 0.5201], ["S", "3a", 0, 0, 0.937]], "relaxed_in": "r²SCAN", "starting_structure": "a calculated one from the Alexandria database"}, "ground_state": {"method": "r²SCAN", "program": "dft", "energy_above_hull_meV_per_atom": 27, "band_gap_eV": 4.14, "magnetic_order": "none"}, "notes_on_the_results": {"notes": ["With 2% less and more volume (steps of 0.02 in ln V), and the shape and atoms relaxed, the pressure changes by +1.25 and −1.15 GPa, which is a bulk modulus of 59.9 GPa. Each 1% of volume changes a by 0.33% and c by 0.34%.", "The r²SCAN gap changes by +105 meV when squeezed and by −104 meV when stretched, so dE/d ln V is −5.23 eV and dE/dP is 87.4 meV per GPa.", "The gap stays direct, so the least direct gap has nearly the same slope.", "The remaining notes are on the crystal's structure and ground state.", "The crystal lies 27 meV per atom above another structure of this formula, a measured one (COD 9008672) in space group Fm-3m."]}, "run_times": {"this_property": ["r²SCAN relaxation in a fixed cell, 5 runs (8 atoms, 256 k-points): from 5 s (1 step) to 10 s (4 steps) on 16 vCPUs (AMD EPYC), summing to 39 s.", "r²SCAN single point with band energies, 3 runs (8 atoms, 64 k-points): from 7 s (bands at 22 k-points) to 8 s (bands at 34 k-points) on 4 vCPUs (AMD EPYC), summing to 22 s.", "Together these used 12 vCPU-minutes."]}}